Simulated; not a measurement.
{"series": "Wet etching by peracetic acid, as an oxidant, with 3 further water molecules: Ge(GeH₃)–H, with H or OH on the centre", "what_changes": "the number of OH groups on the centre", "about": "These values are gathered from the members' own records, and the series may have further members that aren't given here. A pair of members is compared in the methods that have both. The methods disagree on it if two put it in opposite orders, each by more than any stated margin, and it's otherwise too close to tell if one is within that margin. Signs are counted likewise. A percentage is null where the mean size is within the margin. Agreement between methods doesn't show that they're right.", "quantities": [{"quantity": "the free-energy barrier at 25 °C, in kJ/mol, as the largest rise from the separate reactants, their complex or an intermediate", "methods_and_checks": ["Each cluster is a free molecule, whose name gives the bond that breaks after a dash, or as atoms 1 and 2 of its SMILES, and one step's rate isn't a film's etch rate. The functionals' values are def2-TZVPD single points by PySCF 2.15.1, in SMD water unless another continuum is named, on B3LYP-D4's structures, which a learned potential proposed, and with B3LYP-D4's vibrations. Any CCSD(T) is Psi4 1.11's DLPNO, with MP2's correction to the basis limit and ωB97M-V's solvation. The separate reactants are the cluster alone, and the etchant with its waters, each at 1 mol/L but for water, which is pure. Every method's barrier is along the path whose top is the lowest found by ωB97M-V, though it may start from a minimum beside that path, and every method's highest free energy is on that same path, which needn't be the lowest by the other methods. These calculations missed their check against measurements. ωB97M-V's barriers are 13 kJ/mol (17%) off on average for molecules in water, and order 49 of 53 clearly different pairs rightly, but its differences are about as far off as the measured ones are large. Against films' etch rates it's 27 kJ/mol (30%) off for Si, Ge and their compounds, and 44 (54%) too low for metals' oxides. It orders only 24 of 35 clear pairs of films rightly, and wrongly makes nitride faster than silica in dilute HF, and Ge slower than Si in H₂O₂.", "In our oxidations by peroxides, ωB97M-V is on average 14 kJ/mol (about 12% of the barrier) above CCSD(T) at 100 highest saddles whose O–O is over 1.7 Å, by up to 49, but on average level with it at 292 shorter ones. So a barrier with a long O–O is probably too high, and its choice between two mechanisms with unlike O–O lengths is unreliable.", "The products' complex is the lowest oxidised form that was found, which may lie further steps beyond the last saddle."], "members": [{"member": "GeH₂(GeH₃)–H", "note": "Oxidation in one step. Its record lists a doubt.", "ωB97M-V": 130.2, "PBE0-D3(BJ)": 100.4, "r²SCAN-D4": 68.3, "LC-ωPBE-D3(BJ)": 149.3, "ωB97M-V in C-PCM": 145.7}, {"member": "GeH(GeH₃)(OH)–H", "note": "Oxidation in one step. Its record lists a doubt.", "ωB97M-V": 124.2, "PBE0-D3(BJ)": 93.1, "r²SCAN-D4": 59.1, "LC-ωPBE-D3(BJ)": 143.9, "ωB97M-V in C-PCM": 131.1}], "agreement": {"margin": 4.0, "all methods": {"on_each_member's_sign": {"agree": 2, "disagree": 0}, "on_each_pair's_order": {"agree": 1, "disagree": 0}}, "PBE0-D3(BJ) against ωB97M-V": {"on_each_member's_sign": {"agree": 2, "disagree": 0}, "on_each_pair's_order": {"agree": 1, "disagree": 0}, "mean_difference": -30.4, "mean_absolute_difference_as_percent_of_the_mean_size": 23.9, "mean_absolute_difference_in_changes_between_members_as_percent_of_their_mean_size": 21.7}, "r²SCAN-D4 against ωB97M-V": {"on_each_member's_sign": {"agree": 2, "disagree": 0}, "on_each_pair's_order": {"agree": 1, "disagree": 0}, "mean_difference": -63.5, "mean_absolute_difference_as_percent_of_the_mean_size": 49.9, "mean_absolute_difference_in_changes_between_members_as_percent_of_their_mean_size": 53.3}, "LC-ωPBE-D3(BJ) against ωB97M-V": {"on_each_member's_sign": {"agree": 2, "disagree": 0}, "on_each_pair's_order": {"agree": 1, "disagree": 0}, "mean_difference": 19.4, "mean_absolute_difference_as_percent_of_the_mean_size": 15.3, "mean_absolute_difference_in_changes_between_members_as_percent_of_their_mean_size": 10.0}, "ωB97M-V in C-PCM against ωB97M-V": {"on_each_member's_sign": {"agree": 2, "disagree": 0}, "on_each_pair's_order": {"agree": 1, "disagree": 0}, "mean_difference": 11.2, "mean_absolute_difference_as_percent_of_the_mean_size": 8.8, "mean_absolute_difference_in_changes_between_members_as_percent_of_their_mean_size": 143.3}}}, {"quantity": "the path's highest free energy above the separate reactants at 25 °C, in kJ/mol", "methods_and_checks": ["Each cluster is a free molecule, whose name gives the bond that breaks after a dash, or as atoms 1 and 2 of its SMILES, and one step's rate isn't a film's etch rate. The functionals' values are def2-TZVPD single points by PySCF 2.15.1, in SMD water unless another continuum is named, on B3LYP-D4's structures, which a learned potential proposed, and with B3LYP-D4's vibrations. Any CCSD(T) is Psi4 1.11's DLPNO, with MP2's correction to the basis limit and ωB97M-V's solvation. The separate reactants are the cluster alone, and the etchant with its waters, each at 1 mol/L but for water, which is pure. Every method's barrier is along the path whose top is the lowest found by ωB97M-V, though it may start from a minimum beside that path, and every method's highest free energy is on that same path, which needn't be the lowest by the other methods. These calculations missed their check against measurements. ωB97M-V's barriers are 13 kJ/mol (17%) off on average for molecules in water, and order 49 of 53 clearly different pairs rightly, but its differences are about as far off as the measured ones are large. Against films' etch rates it's 27 kJ/mol (30%) off for Si, Ge and their compounds, and 44 (54%) too low for metals' oxides. It orders only 24 of 35 clear pairs of films rightly, and wrongly makes nitride faster than silica in dilute HF, and Ge slower than Si in H₂O₂.", "In our oxidations by peroxides, ωB97M-V is on average 14 kJ/mol (about 12% of the barrier) above CCSD(T) at 100 highest saddles whose O–O is over 1.7 Å, by up to 49, but on average level with it at 292 shorter ones. So a barrier with a long O–O is probably too high, and its choice between two mechanisms with unlike O–O lengths is unreliable.", "The products' complex is the lowest oxidised form that was found, which may lie further steps beyond the last saddle."], "members": [{"member": "GeH₂(GeH₃)–H", "ωB97M-V": 130.2, "PBE0-D3(BJ)": 100.4, "r²SCAN-D4": 68.3, "LC-ωPBE-D3(BJ)": 149.3, "ωB97M-V in C-PCM": 145.7}, {"member": "GeH(GeH₃)(OH)–H", "ωB97M-V": 124.2, "PBE0-D3(BJ)": 93.1, "r²SCAN-D4": 59.1, "LC-ωPBE-D3(BJ)": 143.9, "ωB97M-V in C-PCM": 131.1}], "agreement": {"margin": 4.0, "all methods": {"on_each_member's_sign": {"agree": 2, "disagree": 0}, "on_each_pair's_order": {"agree": 1, "disagree": 0}}, "PBE0-D3(BJ) against ωB97M-V": {"on_each_member's_sign": {"agree": 2, "disagree": 0}, "on_each_pair's_order": {"agree": 1, "disagree": 0}, "mean_difference": -30.4, "mean_absolute_difference_as_percent_of_the_mean_size": 23.9, "mean_absolute_difference_in_changes_between_members_as_percent_of_their_mean_size": 21.7}, "r²SCAN-D4 against ωB97M-V": {"on_each_member's_sign": {"agree": 2, "disagree": 0}, "on_each_pair's_order": {"agree": 1, "disagree": 0}, "mean_difference": -63.5, "mean_absolute_difference_as_percent_of_the_mean_size": 49.9, "mean_absolute_difference_in_changes_between_members_as_percent_of_their_mean_size": 53.3}, "LC-ωPBE-D3(BJ) against ωB97M-V": {"on_each_member's_sign": {"agree": 2, "disagree": 0}, "on_each_pair's_order": {"agree": 1, "disagree": 0}, "mean_difference": 19.4, "mean_absolute_difference_as_percent_of_the_mean_size": 15.3, "mean_absolute_difference_in_changes_between_members_as_percent_of_their_mean_size": 10.0}, "ωB97M-V in C-PCM against ωB97M-V": {"on_each_member's_sign": {"agree": 2, "disagree": 0}, "on_each_pair's_order": {"agree": 1, "disagree": 0}, "mean_difference": 11.2, "mean_absolute_difference_as_percent_of_the_mean_size": 8.8, "mean_absolute_difference_in_changes_between_members_as_percent_of_their_mean_size": 143.3}}}, {"quantity": "the free energy of the whole reaction with the neutral reagent, between separate molecules with no explicit water at 25 °C, in kJ/mol", "methods_and_checks": ["Each cluster is a free molecule, whose name gives the bond that breaks after a dash, or as atoms 1 and 2 of its SMILES, and one step's rate isn't a film's etch rate. The functionals' values are def2-TZVPD single points by PySCF 2.15.1, in SMD water unless another continuum is named, on B3LYP-D4's structures, which a learned potential proposed, and with B3LYP-D4's vibrations. Any CCSD(T) is Psi4 1.11's DLPNO, with MP2's correction to the basis limit and ωB97M-V's solvation. The separate reactants are the cluster alone, and the etchant with its waters, each at 1 mol/L but for water, which is pure.", "Against eight measured equilibria, ωB97M-V's net reactions are 28 kJ/mol (109%) too favourable for the four in which HF replaces a borate's OH, and 6 (47%) off on average for the rest."], "members": [{"member": "GeH₂(GeH₃)–H", "ωB97M-V": -356.8, "PBE0-D3(BJ)": -349.7, "r²SCAN-D4": -343.2, "LC-ωPBE-D3(BJ)": -358.4, "CCSD(T)": -363.6, "ωB97M-V in C-PCM": -346.5}, {"member": "GeH(GeH₃)(OH)–H", "ωB97M-V": -381.7, "PBE0-D3(BJ)": -374.4, "r²SCAN-D4": -369.6, "LC-ωPBE-D3(BJ)": -383.3, "CCSD(T)": -389.1, "ωB97M-V in C-PCM": -372.1}], "agreement": {"margin": 4.0, "all methods": {"on_each_member's_sign": {"agree": 2, "disagree": 0}, "on_each_pair's_order": {"agree": 1, "disagree": 0}}, "PBE0-D3(BJ) against ωB97M-V": {"on_each_member's_sign": {"agree": 2, "disagree": 0}, "on_each_pair's_order": {"agree": 1, "disagree": 0}, "mean_difference": 7.2, "mean_absolute_difference_as_percent_of_the_mean_size": 1.9, "mean_absolute_difference_in_changes_between_members_as_percent_of_their_mean_size": 0.8}, "r²SCAN-D4 against ωB97M-V": {"on_each_member's_sign": {"agree": 2, "disagree": 0}, "on_each_pair's_order": {"agree": 1, "disagree": 0}, "mean_difference": 12.8, "mean_absolute_difference_as_percent_of_the_mean_size": 3.5, "mean_absolute_difference_in_changes_between_members_as_percent_of_their_mean_size": 6.0}, "LC-ωPBE-D3(BJ) against ωB97M-V": {"on_each_member's_sign": {"agree": 2, "disagree": 0}, "on_each_pair's_order": {"agree": 1, "disagree": 0}, "mean_difference": -1.6, "mean_absolute_difference_as_percent_of_the_mean_size": 0.4, "mean_absolute_difference_in_changes_between_members_as_percent_of_their_mean_size": 0.0}, "CCSD(T) against ωB97M-V": {"on_each_member's_sign": {"agree": 2, "disagree": 0}, "on_each_pair's_order": {"agree": 1, "disagree": 0}, "mean_difference": -7.1, "mean_absolute_difference_as_percent_of_the_mean_size": 1.9, "mean_absolute_difference_in_changes_between_members_as_percent_of_their_mean_size": 2.4}, "ωB97M-V in C-PCM against ωB97M-V": {"on_each_member's_sign": {"agree": 2, "disagree": 0}, "on_each_pair's_order": {"agree": 1, "disagree": 0}, "mean_difference": 9.95, "mean_absolute_difference_as_percent_of_the_mean_size": 2.7, "mean_absolute_difference_in_changes_between_members_as_percent_of_their_mean_size": 2.8}}}]}